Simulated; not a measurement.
{"formula": "Rb2LiAlH6", "space_group": "P-3m1", "property": "refractive index and optical absorption", "method": {"name": "r²SCAN by independent particles, moved to HSE06's gap, without excitons, local fields, phonons or spin–orbit coupling", "program": "dft", "known_error": "In our tests on 54 crystals with direct gaps over 1.2 eV, it missed the refractive index measured below the gap by 3% on average, while Abbe numbers were about a quarter too high, and absorption near the edge was often only half the measured."}, "notes": ["The onsets share the error of HSE06's gap. In our tests on 150 semiconductors to which it gave 1 to 4 eV, HSE06 missed the measured gap by 0.3 eV on average, and was up to about 1 eV too narrow in ionic ones.", "The remaining notes are on the crystal's structure and ground state.", "The gap in r²SCAN is typically 20 to 30% too narrow, by our tests."], "structure": {"cell": {"a": 5.875, "c": 4.871}, "sites": [["Rb", "2d", "1/3", "2/3", 0.2517], ["Li", "1a", 0, 0, 0], ["Al", "1b", 0, 0, 0.5], ["H", "6i", 0.1377, 0.8623, 0.7194]], "relaxed_in": "r²SCAN", "starting_structure": "a calculated one, made by putting other elements into a structure from the Materials Project or the Crystallography Open Database and relaxing it with the learned potential PET-OMat"}, "values": {"refractive_index_at_long_wavelengths": 1.71, "electronic_permittivity": 2.92, "refractive_index_at_589_nm": 1.75, "refractive_index_at_589_nm_by_polarisation": {"across c": 1.74, "along c": 1.76}, "birefringence_at_long_wavelengths": 0.017, "birefringence_at_589_nm": 0.02, "abbe_number": 27, "onset_of_direct_absorption_at_1_per_μm_eV": 5.07, "onset_above_band_gap_eV": 1.53, "onset_of_direct_absorption_at_10_per_μm_eV": 5.65, "direct_absorption_at_589_nm_per_μm": 0, "efficiency_of_an_ideal_solar_cell_0.5_μm_thick_by_direct_absorption_percent": 0.0}, "ground_state": {"method": "r²SCAN", "program": "dft", "energy_above_hull_meV_per_atom": 0, "magnetic_order": "none"}, "notes_on_the_results": {"notes": ["Every transition is moved up by 0.48 eV, which makes the least direct gap 3.70 eV, as in HSE06. The band gap in HSE06 is 3.55 eV, and without phonons nothing is absorbed between the two.", "The transition across r²SCAN's least direct gap, at Γ, is forbidden or nearly so: its Kane energy 2|p|²/m is under 0.01 eV. The first transition at that point whose mean Kane energy is 1 eV or more lies 1.91 eV higher.", "Direct absorption that is under 1 per μm, but can still matter in a thick piece, begins at the least direct gap of 3.70 eV.", "Some polarisation reaches 1 per μm at 5.01 eV, and at 5.17 eV all of them do, a spread of 0.17 eV. By axis, it is first reached at 5.01 eV across c and 5.17 eV along c.", "Up to 11 eV, the mean ε₂, smoothed by 0.1 eV, has peaks of 6.2 at 7.6 eV and 2.8 at 9.1 eV."]}, "run_times": {"this_property": ["HSE06 single point (10 atoms, 48 k-points): 5 s on 16 vCPUs (Intel Xeon 6975P-C).", "r²SCAN single point with independent-particle optics (10 atoms, 150 k-points, 47 bands, k·p interpolation between the k-points): 20 s on 4 vCPUs (AMD EPYC).", "r²SCAN single point with independent-particle optics (10 atoms, 150 k-points, 1 k-point for the optics, 17 empty bands): 6 s on 4 vCPUs (Intel Xeon).", "Together these used 3.1 vCPU-minutes."]}}